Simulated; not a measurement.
{"formula": "Ba3Sn2S7", "space_group": "P2_1/c", "property": "band gap under pressure", "method": {"name": "r²SCAN+rVV10, from cells of slightly less and more volume with the shape and atoms relaxed, at 0 K", "program": "dft", "known_error": "In our tests of r²SCAN on nine mostly stiff crystals without moments, the gap's dE/d ln V was on average 1.0 eV from the measured one and its dE/dP 7 meV per GPa, though a soft crystal's error per GPa can be many times that."}, "notes": ["The slopes leave out spin–orbit coupling, which can change them.", "The remaining notes are on the crystal's structure and ground state.", "The gap in r²SCAN+rVV10 is typically 20 to 30% too narrow, by our tests."], "caution": "Some of these results are doubtful; see the notes after them.", "structure": {"cell": {"a": 11.081, "b": 6.77, "c": 18.745, "beta": 100.89}, "sites": [["Ba", "4e", 0.0115, 0.2204, 0.1079], ["Ba", "4e", 0.2416, 0.2227, 0.8342], ["Ba", "4e", 0.4411, 0.2289, 0.6103], ["Sn", "4e", 0.2247, 0.7018, 0.1957], ["Sn", "4e", 0.2945, 0.7021, 0.5032], ["S", "4e", 0.0453, 0.5623, 0.23], ["S", "4e", 0.1733, 0.5802, 0.0667], ["S", "4e", 0.1813, 0.1003, 0.989], ["S", "4e", 0.2524, 0.047, 0.1924], ["S", "4e", 0.2674, 0.6805, 0.8816], ["S", "4e", 0.4059, 0.5297, 0.2467], ["S", "4e", 0.5, 0.7256, 0.5614]], "relaxed_in": "r²SCAN+rVV10", "starting_structure": "a measured one from the Crystallography Open Database"}, "values": {"gap_slope_with_pressure_meV_per_GPa": null, "gap_slope_with_log_volume_eV": null, "least_direct_gap_slope_with_log_volume_eV": null, "hydrostatic_bulk_modulus_GPa": 33.5}, "ground_state": {"method": "r²SCAN+rVV10", "program": "dft", "energy_above_hull_meV_per_atom": 9, "band_gap_eV": 2.67, "band_gap_with_spin_orbit_eV": 2.66, "magnetic_order": "none"}, "notes_on_the_results": {"notes": ["With 2% less and more volume (steps of 0.02 in ln V), and the shape and atoms relaxed, the pressure changes by +0.71 and −0.63 GPa, which is a bulk modulus of 33.5 GPa. Each 1% of volume changes a by 0.26%, b by 0.47% and c by 0.22%, and the angles too.", "The r²SCAN+rVV10 gap changes by −31 meV when squeezed and by +14 meV when stretched. Those make no single slope. The squeezed side alone gives a dE/d ln V of 1.56 eV and the stretched side 0.71, and neither counts as a result.", "The least direct gap changes by −12 meV when squeezed and by −6 meV when stretched. Those make no single slope. The squeezed side alone gives a dE/d ln V of 0.61 eV and the stretched side −0.29, and neither counts as a result."]}, "run_times": {"this_property": ["r²SCAN+rVV10 relaxation in a fixed cell, 7 runs (48 atoms, 36 k-points): from 67 s (3 steps) to 93 s (4 steps) on 16 vCPUs, summing to 9.6 min.", "r²SCAN+rVV10 single point with band energies, 3 runs (48 atoms, 8 k-points): from 37 s to 46 s (both of those: bands at 33 k-points) on 16 vCPUs (AMD EPYC), summing to 2.0 min.", "Together these used 3.1 vCPU-hours."]}}